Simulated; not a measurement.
{"formula": "Ca5Al2Sb6", "space_group": "Pbam", "property": "electronic permittivity and Born charges", "method": {"name": "HSE06 perturbation theory, with the ions held, on the structure from r²SCAN+rVV10", "program": "dft", "known_error": "In our tests of HSE06 on 19 crystals without moments, the electronic permittivity was typically 2% from the measured one, and at worst 35% too low."}, "notes": ["The structure's stability wasn't tested in HSE06.", "The values leave out spin–orbit coupling."], "caution": "Some of these results are doubtful; see the notes after them.", "values": {"electronic_permittivity": null, "refractive_index": null, "principal_refractive_indices": null, "birefringence": null, "reflectance_below_the_gap": null, "electronic_polarisability_Å3_per_formula_unit": null, "electronic_permittivity_tensor": null, "born_charges_e": null}, "structure": {"cell": {"a": 12.033, "b": 14.018, "c": 4.456}, "sites": [["Ca", "2a", 0, 0, 0], ["Ca", "4g", 0.0922, 0.2477, 0], ["Ca", "4g", 0.1742, 0.513, 0], ["Al", "4h", 0.169, 0.7117, 0.5], ["Sb", "4g", 0.1612, 0.8212, 0], ["Sb", "4h", 0.0241, 0.4002, 0.5], ["Sb", "4h", 0.1562, 0.0939, 0.5]], "relaxed_in": "r²SCAN+rVV10", "starting_structure": "a calculated one from the Materials Project"}, "ground_state": {"method": "r²SCAN+rVV10", "program": "dft", "energy_above_hull_meV_per_atom": 0, "magnetic_order": "none"}, "notes_on_the_results": {"notes": ["The numbers that follow are only as calculated, and are too unsure to count as results. The response to a field didn't converge with the k-points of our usual mesh, and no finer one was run.", "Electronic permittivity ε∞, with the ions held: 9.64 along a, 11.30 along b and 9.84 along c, with a mean of 10.26. Well below the gap and above the vibrations, the mean gives a refractive index of 3.203, and the birefringence is 0.256.", "Born charges in e, as means over directions, with their range over an element's sites: Ca +2.12 to +2.61, Al +1.87, Sb −3.15 to −2.05.", "Where the gap without exact exchange is narrow or closed, as it is here, HSE06's electronic permittivity can be far off.", "The remaining notes are on the crystal's structure and ground state.", "The ground state's band edges weren't searched for again with spin–orbit coupling, so its gap with that may be too wide.", "In r²SCAN+rVV10, a gap as narrow as this crystal's is often half the real one, or less."]}, "run_times": {"this_property": ["HSE06 single point (26 atoms, 12 k-points): 55 s on 16 vCPUs (AMD EPYC).", "HSE06 DFPT permittivity and Born charges with their ground state (26 atoms, 12 k-points): 60 min on 32 vCPUs (AMD EPYC).", "Together these used 32 vCPU-hours."]}}